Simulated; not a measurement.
{"formula": "ScCoB2", "space_group": "Pnma", "property": "orbital make-up of the electronic states", "method": {"name": "r²SCAN, with Löwdin's projections of the states", "program": "our DFT code", "known_error": "In our tests on 61 crystals, our DFT code and VASP agreed within 0.05 eV on a centre and 1 point on a share nine times in ten, but another choice of orbitals often changes a share by 10 to 60% of itself, and typically moves a centre by 0.1 eV, or by 0.3 for an early metal's d and 0.7 for a metal's p."}, "notes": ["Our DFT code projects the states on free atoms' orbitals, made orthogonal by Löwdin's method, and our own script averages over energy, so counts and shares are approximate.", "A shell's centre is the mean energy of the middle 80% of its filled states, over all its element's atoms, and its marks are the means around their 10% and 90% points. Its count includes its share of the bonds, so a formally empty shell has one too.", "Energies are from the Fermi level, and states are counted down to −12 eV, or −17 for Sc 3d and B 2p. A shell may have gaps between its marks, so its centre is a mean and needn't be a level. Weight in a distant band can pull a mark far out, and the centre too.", "Densities of states are of both spins, and are converged to about 5%, except beside narrow peaks and in dips. Those at the Fermi level are averaged over about 0.1 eV, so beside a steep edge they take in its tail.", "The rest of the states lies in shells that aren't named, such as most elements' outer s, or in no orbital, as between the atoms. Most metals' empty p shells aren't projected on, so their neighbours' counts and shares take in part of that weight.", "The d shell of Sc is wide enough to take in part of the neighbours' states, so its weight in the filled states and at the Fermi level can be too high.", "The remaining notes are on the crystal's structure and ground state.", "r²SCAN puts the magnetic metals Cr, Fe and Co too low in energy beside many of their compounds, so one that has been made can seem unstable, most of all where that element is among its competing phases."], "values": {"filled_shells": {"Sc 3d": {"electrons_per_atom": 1.9, "centre_eV": -2.6, "lower_mark_eV": -7.1, "upper_mark_eV": -0.6}, "Co 3d": {"electrons_per_atom": 7.8, "centre_eV": -2.14, "lower_mark_eV": -4.4, "upper_mark_eV": -0.6}, "B 2p": {"electrons_per_atom": 2.7, "centre_eV": -4.24, "lower_mark_eV": -8.6, "upper_mark_eV": -1.2}}, "states_at_the_fermi_level_per_eV_per_atom": 0.21, "mean_states_per_eV_per_atom_in_ranges_from_the_fermi_level": {"−1.5 to 0 eV": 0.64, "−0.3 to 0 eV": 0.43, "0 to 0.3 eV": 0.13, "0 to 1.5 eV": 0.33}, "shares_at_the_fermi_level_percent": {"Co 3d": 57, "B 2p": 21, "Sc 3d": 16, "the rest": 6}, "states_at_the_fermi_level_per_eV_per_atom_of_its_element": {"Sc 3d": 0.14, "Co 3d": 0.49, "B 2p": 0.091}}, "structure": {"cell": {"a": 5.495, "b": 5.045, "c": 5.781}, "sites": [["Sc", "4c", 0.0032, 0.25, 0.1623], ["Co", "4c", 0.1807, 0.25, 0.6723], ["B", "8d", 0.1381, 0.5831, 0.4601]], "relaxed_in": "r²SCAN", "starting_structure": "a calculated one from the Alexandria database"}, "ground_state": {"method": "r²SCAN", "program": "our DFT code", "energy_above_hull_meV_per_atom": 28, "magnetic_order": "none"}, "notes_on_the_results": {"notes": ["Within 1.5 eV of the Fermi level the density of states, per eV and atom and averaged over about 0.1 eV, is highest (0.92) at −1.15 eV. Within 1.5 eV of the Fermi level it is lowest (0.12) at +0.20 eV."]}, "run_times": {"this_property": ["Our DFT code, r²SCAN single point with density of states (16 atoms, 294 k-points, 1,872-point k-mesh for the density of states): 29 s on 16 vCPUs (AMD EPYC)."]}}